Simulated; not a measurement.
{"formula": "MgPd6As4", "space_group": "P-6m2", "property": "plasma frequency and Fermi velocity", "method": {"name": "r²SCAN", "program": "The DFT code and BoltzTraP2 26.3.1", "known_error": "In our tests on 28 metals, its plasma frequencies missed the measured ones by 13% in the median and were mostly too high, most of all in the magnets Fe and FeSn, at 1.7 and 2.6 times the measured."}, "notes": ["BoltzTraP2 interpolated the bands from 247 irreducible k-points. The sums over the Fermi surface are at 300 K, without spin–orbit coupling. The plasma frequency is Drude's, unscreened. All electrons are taken to have one mean free path λ, which isn't calculated. Correlations that make electrons heavier are left out."], "structure": {"cell": {"a": 7.515, "c": 3.72}, "sites": [["Mg", "1a", 0, 0, 0], ["Pd", "3j", 0.5369, 0.4631, 0], ["Pd", "3k", 0.1925, 0.8075, 0.5], ["As", "1c", "1/3", "2/3", 0], ["As", "3k", 0.8191, 0.1809, 0.5]], "relaxed_in": "r²SCAN", "starting_structure": "a calculated one from the Alexandria database"}, "values": {"plasma_frequency_eV": 3.34, "rms_fermi_velocity_1e5_m_per_s": 4.12, "resistivity_times_mean_free_path_1e-16_ohm_m2": 20.2, "lowest_plasma_frequency_eV": 2.82, "highest_plasma_frequency_eV": 4.2, "resistivity_times_mean_free_path_along_best_axis_1e-16_ohm_m2": 14.2, "resistivity_times_mean_free_path_along_worst_axis_1e-16_ohm_m2": 25.6}, "ground_state": {"method": "r²SCAN", "program": "dft", "energy_above_hull_meV_per_atom": 53, "magnetic_order": "none"}, "notes_on_the_results": {"notes": ["The plasma frequency is 2.82 eV in the ab plane and 4.20 along c, with a root mean square of 3.34. On their own k-mesh, these sums have 0.42 states per eV and atom at the Fermi level.", "The resistivity times λ is 25.6 × 10⁻¹⁶ Ω m² in the ab plane and 14.2 along c, with a harmonic mean of 20.2."]}, "run_times": {"this_property": ["r²SCAN single point with band energies (11 atoms, 297 k-points, bands at 49 k-points): 37 s on 4 vCPUs (AMD EPYC).", "r²SCAN single point with band energies, 4 runs (11 atoms, 297 k-points): from 17 s (bands at 120 k-points) to 28 s (bands at 320 k-points) on 16 vCPUs (AMD EPYC), summing to 96 s.", "BoltzTraP2, band interpolation and Boltzmann transport, 3 runs (11 atoms, 6 bands): from 3 s (120 irreducible k-points) to 5 s (247 irreducible k-points) on 4 vCPUs (AMD EPYC), summing to 12 s.", "Together these used 29 vCPU-minutes."]}}